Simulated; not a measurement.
{"property": "core-level binding energies and their shifts (XPS)", "surface": "hydroxylated wurtzite ZnO(0001), with 5.6 bridging OH per nm²", "species": "What this step leaves on the surface.", "step": "First ligand exchange, on hydroxylated wurtzite ZnO(0001), with 5.6 bridging OH per nm²: SiH₃(NiPr₂) binds at O–H and loses NiPr₂ as HNiPr₂", "equation": "O–H* + SiH₃(NiPr₂) → O–SiH₃* + HNiPr₂", "notation": "A star marks what is bound to the surface. NiPr₂ is diisopropylamido.", "molecules": ["SiH₃(NiPr₂), (diisopropylamino)silane (DIPAS)", "HNiPr₂, diisopropylamine"], "structure_from": "r²SCAN+rVV10 in our DFT code relaxed it, after a search with a learned potential. In that functional the step's energy is -0.97 eV, where a negative one is downhill. That doesn't show that the step occurs, and the product may have lower forms.", "series": ["Core levels after a step on several surfaces: SiH₃(NiPr₂) binds at X–H and loses NiPr₂ as HNiPr₂, changing the surface"], "slab": "The slab was cut from the bulk crystal, with 4 bilayers, of which the lowest 2 are held. It has one OH for every two top Zn, at places that were sought with the learned potential PET-MAD and ranked in r²SCAN+rVV10. Its back has H on half of the O, which fills its bands. Here its cell has 54 O, 48 Zn, 14 H and Si in all, on 1.08 nm², which makes 0.92 of the added species per nm². The slab is undoped, so the field of the crystal's spontaneous polarisation isn't screened by carriers.", "definition": "A binding energy is the energy that takes one electron out of that atom's core shell, with the other electrons relaxed and the nuclei held, as in the main line of an X-ray photoelectron spectrum (XPS). It counts from the clean face's vacuum level, with the substrate's own lines held where they are on the clean face, as spectra are aligned in practice. A measured spectrum counts from the sample's Fermi level, and so lies several eV lower, so it's the distances between the lines here, the substrate's included, that compare with one. A shift is this line less the other, so that a positive one is a higher binding energy. Its initial-state part is the change in the depth of the shell's Kohn–Sham level without a hole, and its final-state part is the rest, which is negative where the hole is better screened. Satellites, multiplets and vibrations are left out.", "method": "Plane-wave PAW DFT in VASP 6.6.1, in r²SCAN, HSE06 and PBEsol, all on that one structure, with a cutoff of 450 eV, real-space projectors, Gaussian smearing of 0.05 eV, the Γ point, and the Coulomb kernel cut off across the vacuum. The PAW files are O, Zn, H and Si_GW. Each energy is the difference of two self-consistent total energies, with and without the hole (ΔSCF). The hole is spherical and has no spin, and the rest of the core is frozen. The runs have no spin. The electron leaves the slab. Our own classical correction turns the thin slab, with a hole in every cell, into a thick solid with one hole. It treats the hole as a charge in a layered dielectric (after Komsa and Pasquarello, Phys. Rev. Lett. 110, 095505, 2013), whose permittivity is the slab's own answer to a field in r²SCAN. With a hole the bands' fillings are held, with few or no empty bands, so VASP's warnings of too few bands and of their order are expected. The energy is minimised until a step gains under 3 meV, or for at most 16 steps (twice, if those still gain over 30), in PBEsol from the ground state's orbitals, and then in each other functional from the last one's. That aims at the state which grows out of the ground state, though where the hole pulls an empty level down, electrons can drift into it. Charges are Bader's, from critic2, and count the hole's own. They're only a rough guide to a shift, since a hole makes its atom's basin swell, and the border between two atoms of one element moves easily. So a species' gain of Bader electrons overstates what the hole draws from the slab, most of all where its atom is bonded to the surface. A bond here is a distance within about 0.4 Å of the sum of two covalent radii. For H that is 0.3 Å, so a line's fragment may be named without an H that bridges to the surface.", "scale": "The calculation gives only differences, so each functional is made to match one measured line of each element, which no shift depends on: Si 2p3/2 at 107.1 eV in SiH4 gas (our estimate from the 107.3 eV that Ozaki et al., 2016 give for Si 2p, which we take for the doublet's centre); O 1s at 539.9 eV in H2O gas (as given by Ozaki et al., 2016); Zn 2p3/2 at 1021.8 eV from the Fermi level in zinc (as given by the X-Ray Data Booklet), with HSE06 made to match r²SCAN on ZnMe2 gas instead. ", "known_errors": "Our lab check was on OH, water and small molecules on oxides, half of them on TiO₂. r²SCAN missed 14 measured shifts between two lines of one element in one sample by 0.30 eV on average, or 11% of their mean size (HSE06 by 0.31 eV and PBEsol by 0.29 eV), and by 1.1 at most, and had the right sign in 14 of the 14 of 0.2 eV or more. It missed 4 distances between lines of unlike elements by 0.34 eV on average, or 0.16% (HSE06 by 0.26 eV and PBEsol by 0.53 eV), and by 0.5 at most. That met our own marks. It had no case like this one, with such a species on this sort of substrate, so these values' errors may be larger. The scale of Zn is set in a metallic crystal, and carries over to other materials less well. On such scales r²SCAN's binding energies of gases were off from measurements by -0.1 to +0.1 eV for Sn, -1.2 to -0.3 eV for Ti, -1.1 to -0.3 eV for Cr, +0.3 to +0.4 eV for Fe and +0.2 to +0.9 eV for Co (at most 0.3%), and no other element was tested. A distance between such a line and another element's has that error too, and shifts between like compounds should be surer. On the molecules by which we chose the PAW files, r²SCAN's shifts differed on average from those of all-electron PySCF, whose whole core relaxes, by 0.18 eV for Si (7%; 6 molecules; 0.11 eV in the final-state part alone), 0.03 eV for O (2%; 8 molecules; 0.05 eV in the final-state part alone) and 0.14 eV for Zn (6%; 3 molecules; 0.29 eV in the final-state part alone). In tests on a few insulators and semiconductors, a line moved by 0.03 eV on average and 0.16 at most with the holes twice as far apart, at the same coverage (21 holes, in PBEsol); by 0.03 eV on average and 0.10 at most with a thicker slab (9 holes, in PBEsol); by 0.01 eV on average and 0.08 at most with a finer k-mesh (15 holes, in PBEsol); by 0.03 eV on average and 0.13 at most with a cutoff of 600 eV and exact projectors (9 holes, in r²SCAN). Between our thin slabs of one compound, the distance of the substrate's own lines from each other varies by up to about 0.4 eV (0.7 in SrTiO₃). No shift of a surface species from a free molecule was checked against measurements, and such a one also has the error of the face's vacuum level. The lines are for this coverage, and include the field of the species in the other cells. In three PBEsol tests outside metals, a quarter of the coverage moved a line by 0.14 to 0.37 eV, or 14 to 27% of the species' change to the vacuum level. A line also depends on its structure: bonds 0.02 Å shorter moved one molecule's Hf 4f by 0.22 eV.", "doubts_on_the_structure": ["Each line's atom is described by its bonds in the structure that was used."], "substrate": {"about": "Its own lines are of a hole on one atom near the clean slab's middle, which is only 5 Å under its outermost atoms, moved by their initial-state shifts to the mean of that element's atoms there.", "doubt": "This polar slab has a field of its own, which tilted the inner levels by about 0.14 eV a bilayer in a PBEsol test of one ending. That lowers the top's lines against the substrate's own by roughly 0.2 eV, which isn't taken out, and can be most of a shift.", "binding_energy_eV": {"Zn 2p3/2": {"r²SCAN": 1024.07, "HSE06": 1024.06, "PBEsol": 1024.09}, "O 1s": {"r²SCAN": 533.28, "HSE06": 533.11, "PBEsol": 533.52}}, "standard_deviation_of_those_atoms'_levels_in_r²SCAN_eV": {"Zn": 0.13, "O": 0.07}, "electronic_permittivity_in_the_slab's_middle_in_r²SCAN": 4.6, "change_of_the_vacuum_level_from_the_clean_face's_in_r²SCAN_eV": 0.62}, "lines": [{"line": "Si 2p3/2", "atom": "Si1", "which_is": "Si in SiH3, bonded to 3 H, and to O of the surface", "atoms_like_it_with_itself": 1, "bond_lengths_ang": {"H": [1.49, 1.5, 1.5], "surface O": [1.62]}, "height_over_the_clean_face's_outermost_heavy_atom_ang": 1.7, "binding_energy_eV": {"r²SCAN": 104.62, "HSE06": 104.72, "PBEsol": 104.5}, "shifts": [{"from": "free SiH3(NiPr2)'s Si bonded to 3 H and N", "eV": {"r²SCAN": -1.79, "HSE06": -1.73, "PBEsol": -1.88}, "initial-state_part_in_r²SCAN_eV": -0.76, "final-state_part_in_r²SCAN_eV": -1.03}], "in_r²SCAN": {"bader_charge_without_and_with_the_hole_e": [2.78, 2.17], "species'_gain_of_bader_electrons_with_the_hole": 0.33, "correction_for_the_hole's_images_already_included_eV": 3.28}}, {"line": "O 1s", "atom": "O2", "which_is": "surface O bonded to Zn, and to Si of the species", "atoms_like_it_with_itself": 1, "bond_lengths_ang": {"Zn": [2.09], "species Si": [1.62]}, "height_over_the_clean_face's_outermost_heavy_atom_ang": 0.1, "binding_energy_eV": {"r²SCAN": 533.98, "HSE06": 533.93, "PBEsol": 534.07}, "shifts": [{"from": "the substrate's own line", "eV": {"r²SCAN": 0.7, "HSE06": 0.82, "PBEsol": 0.55}, "initial-state_part_in_r²SCAN_eV": 0.06, "final-state_part_in_r²SCAN_eV": 0.64}], "in_r²SCAN": {"bader_charge_without_and_with_the_hole_e": [-1.51, -0.91], "correction_for_the_hole's_images_already_included_eV": 3.06}}], "agreement_of_the_functionals": {"shifts_whose_sign_they_agree_on": 2, "shifts_whose_sign_they_disagree_on": 0, "their_mean_span": "0.21 eV, or 17% of the shifts' mean size"}, "clean_face's_top_atoms'_binding_energies_in_r²SCAN_eV": ["O bonded to H and 3 Zn, 0.0 Å deep: 534.63", "O bonded to 4 Zn, 1.7 Å deep: 533.29", "O bonded to 4 Zn, 2.1 Å deep: 533.06"], "structure": {"about": "In Å, with z along the outward normal. The atoms with lines are numbered, and the rest of the species and the slab's nearest atoms follow.", "cell_ang": [[11.174, 0.0, 0.0], [-5.587, 9.677, 0.0], [0.0, 0.0, 24.0]], "atoms": ["Si1 0.00 0.00 0.00", "O2 0.24 -0.18 -1.59", "H 1.18 0.61 0.68", "H -0.26 -1.30 0.68", "H -1.17 0.88 0.30", "Zn -1.24 -0.19 -3.07", "Zn 1.33 1.44 -2.82", "Zn 1.32 -1.83 -2.81", "H 0.21 -3.26 -0.71", "H 0.22 3.02 -0.70", "O -0.41 1.43 -3.75", "O -0.41 -1.79 -3.76", "O 2.42 -0.20 -3.35", "O 0.34 -3.37 -1.66", "O 0.35 3.02 -1.66"]}, "run_times": ["the ground state of a slab in VASP, in PBEsol and then r²SCAN and then HSE06, with its answer to a field (117 atoms): 1,788 s on 16 vCPUs (AMD EPYC).", "a core hole of a slab in VASP, in PBEsol and then r²SCAN and then HSE06, 2 runs (117 atoms): 1,339 to 1,722 s each on 16 vCPUs (AMD EPYC, Intel Xeon)."]}